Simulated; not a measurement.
{"title": "SiCl₂(g) → SiCl₂*, at neighbouring atoms of two dimers in one row (bare Ge and bare Ge) on Si(001)-2×1", "sort": "addition to dangling bonds", "process": "epitaxy on Si from the vapour, or its doping, pretreatment or contamination", "equation": "SiCl₂(g) → SiCl₂*", "surface": "Si(001)-2×1: rows of dimers, eight to a cell. It is clean. The site is neighbouring atoms of two dimers in one row (Ge and Ge), which are bare. In the equation, * marks a group on the surface.", "molecules": ["dichlorosilylene"], "series": [{"series": "addition to dangling bonds, as the reaction changes (crystal: Si; face: (001)-2×1; cover of the other sites: none; at neighbouring atoms of two dimers in one row (bare Ge and bare Ge))", "what_changes": "the reaction", "here": "SiCl₂(g) → SiCl₂*"}, {"series": "addition to dangling bonds, as the site's atoms change (reaction: SiCl₂(g) → SiCl₂*; crystal: Si; face: (001)-2×1; cover of the other sites: none; site: neighbouring atoms of two dimers in one row)", "what_changes": "the site's atoms", "here": "at neighbouring atoms of two dimers in one row (bare Ge and bare Ge)"}, {"series": "addition to dangling bonds, as the site changes (reaction: SiCl₂(g) → SiCl₂*; crystal: Si; face: (001)-2×1; cover of the other sites: none; site's atoms: Ge and Ge)", "what_changes": "the site", "here": "at neighbouring atoms of two dimers in one row (bare Ge and bare Ge)"}], "method": {"slab": "The slab has 7 atomic layers, and was built at the bulk's r²SCAN+rVV10 lattice constants. Its lowest two layers are held, as is the underside's ending of H. The top's reconstruction and cover were chosen, and weren't tested against others. For this record DFT relaxed all but the 64 held atoms of the slab's 144 (Ge₂Si₁₁₀H₃₂), in a periodic cell of 15.37 by 15.37 Å at 90° (2.36 nm²) that is 27.5 Å high.", "dft": "Plane-wave PAW DFT in our DFT code, with a cutoff of 510 eV (around which the plane waves fade out), the single k-point (0.25, 0.25), Gaussian smearing of 0.02 eV and a dipole correction. Each gas is one molecule in a box, at the same cutoff. Structures were converged on r²SCAN+rVV10's own forces, to 0.03 eV/Å unless a doubt says otherwise, by our optimiser, in which a learned potential only chooses the next point. Each energy is then a single point with a search for lower electronic states, magnetic ones included. The values in HSE06-D3(BJ), rev-vdW-DF2 and RPBE are such single points on r²SCAN+rVV10's structures, and not those methods' own minima or saddles. RPBE has no dispersion term, so can put a state that dispersion binds, as it does a large adsorbed molecule, far too high.", "search": "Paths were searched with the potential PET-MAD (PET-MAD-S 1.6, learned from r²SCAN without spin), with D3(BJ) added. From 1 choice of reacting atoms it relaxed 80 poses with the bonds half made, tried to climb from 1 of them to saddles, and drove the bonds from 10 other starts, and found 8 paths, repeats included. One of the lowest paths was then tried in DFT. A lower path, or another reaction altogether, may exist. Any barrier between the gas and the path's start wasn't searched for in DFT.", "zero_point_terms": "They are harmonic, from the vibrations of 10 atoms at and around the reacting bonds, with all the others held. Each is for r²SCAN+rVV10's own states, and needn't suit a method whose value is between others."}, "known_errors": ["This sort of step missed our check against measurements. Against the measured activation energy of acetylene's sticking on Si(001), with zero-point terms added and the lowest of our mechanisms, r²SCAN+rVV10 was 0.50 eV too low (311% of its size). On the same structures the error was 0.48 eV (302%) in HSE06-D3(BJ), 0.41 eV (255%) in rev-vdW-DF2, 0.01 eV (6%) in RPBE. An apparent activation energy of sticking is only a rough measure of the saddle's energy from the gas.", "In 94 random steps of this kind, a second search with two to four times the tries found a path more than 0.1 eV lower, or one with no barrier, in 6, where barriers averaged 1.0 eV. Six slower ones hadn't ended, and neither search can find a mechanism that wasn't among its routes.", "On our structures, mostly of non-metals, VASP's single points repeated 133 of r²SCAN+rVV10's barriers to 0.008 eV on average (1% of their mean size), and 159 reaction energies to 0.012 eV (1%). A finer k-mesh moved such values by under 0.01 eV on average (under 1%), and by 0.17 eV at most.", "Energies are electronic ones, extrapolated to no smearing, with no zero-point, thermal or entropy terms and no spin–orbit coupling. They hold for this slab and coverage, and the slab's size wasn't varied for this case."], "doubts": ["Some of these results are doubtful; see the notes after them."], "reacting_bonds": {"site_and_mechanism": "the Si atom bridges the two sites", "bonds_to_form": ["Si145–Ge11", "Si145–Ge15"]}, "outcome": "No barrier was found along this path. DFT followed it downhill to the reacted state. It starts 0.21 eV below the reactants apart, with the gas's nearest atom 4.0 Å from one of the surface's.", "values": [{"quantity": "barrier from the path's start to its end", "definition": "No saddle was found, in r²SCAN+rVV10. The other methods didn't test that.", "eV": {"r²SCAN+rVV10": 0.0}}, {"quantity": "reaction energy", "definition": "The energy of the path's end less that of the reactants apart. It's negative where the step releases energy. The product is the minimum in which this path ends, relaxed again from a start with unpaired spins, and may not be the lowest.", "eV": {"r²SCAN+rVV10": -2.39, "HSE06-D3(BJ)": -2.41, "rev-vdW-DF2": -1.74, "RPBE": -1.15}, "agreement": "The slab's 3 methods with dispersion agree on the sign, and span 0.67 eV, or 28% of r²SCAN+rVV10's value. RPBE, without dispersion, has the same sign as r²SCAN+rVV10.", "zero_point_term_to_add_eV": {"r²SCAN+rVV10": 0.07}}], "notes": ["HSE06-D3(BJ)'s values are less sure, since the program warned of the surface before the step and the path's end (dispersion reference change)."], "states": {"about": "All of these are r²SCAN+rVV10's, unless a key names another method. An atom's number is its place in the cell, and a bonded neighbour is any atom within about 1.3 times the sum of the covalent radii, which at a saddle can be a mere contact. Energies count from the surface before the step, with any arriving gas far away. Bader's charges are left out where their basins were doubtful, and on a slab with covalent bonds between like atoms, where their signs can mislead. Löwdin's are on another scale, and are too positive by the electrons that their orbitals miss, as their mean shows. Atoms' moments are Hirshfeld's. A slab's gap and edges are those of the whole thin slab at its k-points, surface states and underside included, so they aren't the material's own. Those points omit Γ, so they can overstate even the slab's gap, and serve only to compare states. Where a molecule has no bound empty level, its LUMO is a state of its box. The dipole is the whole cell's, and is positive where its positive end is on top.", "in_order": [{"state": "the surface before the step", "is": "a minimum", "bonded_neighbours_Å": {"Ge11": "Si27 2.38, Si23 2.38, Si12 2.41", "Ge15": "Si16 2.45, Si27 2.46, Si31 2.46"}, "loewdin_charges_e": {"Ge11": 0.17, "Ge15": -0.16, "mean of all atoms": 0.04}, "gap_eV": {"r²SCAN+rVV10": 0.61, "HSE06-D3(BJ)": 0.99}, "band_edges_from_the_vacuum_eV": {"r²SCAN+rVV10": {"highest_filled": -5.33, "lowest_empty": -4.73}, "HSE06-D3(BJ)": {"highest_filled": -5.49, "lowest_empty": -4.51}}, "dipole_e_Å": -0.3}, {"state": "the arriving gas", "is": "a molecule of SiCl₂", "bonded_neighbours_Å": {"Si145": "Cl146 2.08, Cl147 2.08"}, "loewdin_charges_e": {"Si145": 0.6, "mean of all atoms": 0.06}, "homo_lumo_gap_eV": {"r²SCAN+rVV10": 3.3, "HSE06-D3(BJ)": 4.12}}, {"state": "the path's start", "is": "no minimum, but the point from which DFT's free relaxation began, as the potential's search placed it", "energy_eV": -0.21, "lengths_Å": {"Si145–Ge11": 4.52, "Si145–Ge15": 3.99}}, {"state": "the path's end", "is": "a minimum", "energy_eV": -2.39, "lengths_Å": {"Si145–Ge11": 2.46, "Si145–Ge15": 2.44}, "bonded_neighbours_Å": {"Ge11": "Si27 2.39, Si12 2.45, Si23 2.46, Si145 2.46", "Ge15": "Si27 2.40, Si16 2.44, Si31 2.44, Si145 2.44", "Si145": "Cl146 2.06, Cl147 2.07, Ge15 2.44, Ge11 2.46"}, "loewdin_charges_e": {"Ge11": -0.11, "Ge15": -0.1, "Si145": 0.74, "mean of all atoms": 0.04}, "moments_muB": {"cell": 0.0, "Si16": -0.57, "Si12": 0.56}, "gap_eV": {"r²SCAN+rVV10": 0.58, "HSE06-D3(BJ)": 0.93}, "dipole_e_Å": -0.35}]}, "structures": {"about": "Positions in Å of the reacting groups and the atoms that hold them, with the vacuum along +z. The slab is periodic in its plane, so two bonded atoms may be printed a cell apart. The minima and saddles are r²SCAN+rVV10's.", "the path's start": "Ge11 8.66 7.68 14.63; Si12 10.98 7.69 15.30; Ge15 8.28 11.53 15.43; Si16 10.58 11.52 14.58; Si23 7.79 5.62 13.81; Si27 7.78 9.74 13.82; Si31 7.78 13.34 13.83; Si145 8.37 9.40 18.80; Cl146 8.63 10.36 20.63; Cl147 6.52 8.49 19.08", "the path's end": "Ge11 8.36 7.84 15.03; Si12 10.80 7.76 14.93; Ge15 8.45 11.35 15.02; Si16 10.88 11.52 14.92; Si23 7.77 5.73 13.91; Si27 7.84 9.61 13.50; Si31 7.75 13.39 13.87; Si145 7.81 9.63 16.63; Cl146 8.77 9.61 18.45; Cl147 5.78 9.72 16.99"}, "notes_on_the_results": {"doubts": ["A further relaxation, which began with an unpaired electron on each lone dangling bond, lowered the path's end by 0.13 eV in r²SCAN+rVV10, and the values use that form. The way to it wasn't calculated, and any other state with two such bonds may be too high by about as much."]}, "run_times": ["relaxations with the learned potential PET-MAD and D3(BJ) (144 atoms): 35 s on 8 vCPUs (Intel Xeon).", "r²SCAN+rVV10 relaxation in our DFT code, with the learned potential PET-MAD choosing the steps, 4 runs (144 to 149 atoms): 87 to 486 s each on 16 vCPUs (AMD EPYC, Intel Xeon).", "r²SCAN+rVV10 single point in our DFT code, with a search for lower electronic states, 5 runs (144 to 147 atoms): 112 to 293 s each on 16 vCPUs (AMD EPYC).", "search for the step's paths with the learned potential PET-MAD and D3(BJ) (147 atoms): 989 s on 16 vCPUs (AMD EPYC).", "r²SCAN+rVV10 relaxation of a molecule in our DFT code, with the learned potential PET-MAD choosing the steps (3 atoms): 15 s on 8 vCPUs (AMD EPYC).", "r²SCAN+rVV10 single point of a molecule in our DFT code, with a search for lower electronic states (3 atoms): 24 s on 8 vCPUs (AMD EPYC).", "r²SCAN+rVV10 search for saddles and their ends in our DFT code, with the learned potential PET-MAD choosing the steps (147 atoms): 320 s on 16 vCPUs (AMD EPYC).", "rev-vdW-DF2 single point of a molecule in our DFT code, with a search for lower electronic states (3 atoms): 11 s on 8 vCPUs (AMD EPYC).", "RPBE single point of a molecule in our DFT code, with a search for lower electronic states (3 atoms): 6 s on 8 vCPUs (AMD EPYC).", "HSE06-D3(BJ) single point of a molecule in our DFT code, with a search for lower electronic states (3 atoms): 16 s on 8 vCPUs (AMD EPYC).", "rev-vdW-DF2 single point in our DFT code, with a search for lower electronic states, 2 runs (144 to 147 atoms): 62 to 142 s each on 16 vCPUs (AMD EPYC).", "RPBE single point in our DFT code, with a search for lower electronic states, 2 runs (144 to 147 atoms): 46 to 168 s each on 16 vCPUs (AMD EPYC).", "HSE06-D3(BJ) single point in our DFT code, with a search for lower electronic states (144 atoms): 23 s on one H200.", "HSE06-D3(BJ) single point in our DFT code, with a search for lower electronic states (147 atoms): 802 s on 16 vCPUs (AMD EPYC).", "r²SCAN+rVV10 force constants by finite differences in our DFT code, 2 runs (144 to 147 atoms): 535 to 5,739 s each on 16 vCPUs (AMD EPYC, Intel Xeon).", "r²SCAN+rVV10 force constants by finite differences in our DFT code (3 atoms): 42 s on 8 vCPUs (AMD EPYC)."]}